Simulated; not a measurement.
{"formula": "Hf5Zr2Co2Pd", "space_group": "P4/mbm", "property": "Bader charges", "method": {"name": "r²SCAN, with Bader's analysis of the density", "program": "our DFT code", "known_error": "In our tests on over 100 crystals, our DFT code's and VASP's mean charges of an element differed by 0.01 e in the median, and by about 0.3 e at most, in perchlorates, where our DFT code's match a calculation with all the electrons."}, "notes": ["A Bader charge is not an oxidation state: in a salt it's usually smaller, and in an alloy it also counts how the atoms share the space.", "Our own script averages the atoms' charges, and gives any maximum of the density on a bond between two like atoms of a non-metal or metalloid to those atoms.", "Electrons between the atoms, as in an electride, count as an atom's unless the density has a maximum there.", "The values leave out spin–orbit coupling.", "The remaining notes are on the crystal's structure and ground state.", "r²SCAN puts the magnetic metals Cr, Fe and Co too low in energy beside many of their compounds, so one that has been made can seem unstable, most of all where that element is among its competing phases."], "structure": {"cell": {"a": 10.882, "c": 3.249}, "sites": [["Hf", "2c", 0, 0.5, 0.5], ["Hf", "8j", 0.06, 0.2073, 0.5], ["Zr", "4g", 0.178, 0.678, 0], ["Co", "4g", 0.3704, 0.8704, 0], ["Pd", "2a", 0, 0, 0]], "relaxed_in": "r²SCAN", "starting_structure": "a calculated one from the Alexandria database"}, "values": {"mean_charges_e": {"Hf": 0.94, "Zr": 0.78, "Co": -2.17, "Pd": -1.9}, "mean_basin_volumes_Å3": {"Hf": 17.5, "Zr": 19.3, "Co": 20.5, "Pd": 25.1}}, "ground_state": {"method": "r²SCAN", "program": "our DFT code", "energy_above_hull_meV_per_atom": 38, "magnetic_order": "none"}, "run_times": {"this_property": ["Our DFT code, r²SCAN single point with Bader charges (20 atoms, 256 k-points): 60 s on 16 vCPUs (Intel Xeon)."]}}